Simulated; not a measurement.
{"formula": "ZnBeTe2", "space_group": "Pmn2_1", "property": "point defect", "of": {"defect": "Te on Zn's site"}, "method": {"name": "HSE06 supercell at one k-point, with the atoms held where r²SCAN+rVV10 left them after a search in PBEsol, and corrected for its size", "program": "VASP 6.6.1, with our DFT code for the band gap and the permittivities, and pydefect 0.10.1 for the correction"}, "notes": ["Charges from +4 to −2 were calculated, in a supercell of 48 atoms whose images lie 9.9 Å apart. There, at one mean-value k-point, away from Γ, VASP relaxed 28 defect structures with PBEsol, and then, with r²SCAN+rVV10, the best at each charge that the defect held. A relaxation stops, often at its first step in the second functional, once it is predicted to gain under 4 meV more in the first or 8 meV in the second, and that gain is counted. One that runs out of steps may have up to 50 meV left. The size correction (after Kumagai and Oba) uses a static permittivity of 9.0 to 9.3 by axis.", "Only the nearest neighbours are listed, so longer bonds may be left out.", "The remaining notes are on the crystal's structure and ground state.", "The gap in r²SCAN+rVV10 is typically 20 to 30% too narrow, by our tests.", "With spin–orbit coupling a gap in r²SCAN+rVV10 is usually too narrow, so it needn't be nearer the real one than the gap without."], "caution": "Some of these results are doubtful; see the notes after them.", "values": {"host_band_gap_eV": 2.57, "stable_charges": [2, 1, 0, -2], "further_charges_may_be_stable": true, "transition_levels": [{"charges": "+2/+1", "above_valence_band_eV": 0.05, "below_conduction_band_eV": 2.52}, {"charges": "+1/0", "above_valence_band_eV": 0.32, "below_conduction_band_eV": 2.25}, {"charges": "0/-2", "above_valence_band_eV": 1.37, "below_conduction_band_eV": 1.2}]}, "structure": {"cell": {"a": 4.121, "b": 7.19, "c": 6.796}, "sites": [["Zn", "2a", 0, 0.0901, 0], ["Be", "2a", 0, 0.4222, 0.4972], ["Te", "2a", 0, 0.1013, 0.3837], ["Te", "2a", 0, 0.4316, 0.8623]], "relaxed_in": "r²SCAN+rVV10", "starting_structure": "a calculated one from the Alexandria database"}, "ground_state": {"method": "r²SCAN+rVV10", "program": "our DFT code", "energy_above_hull_meV_per_atom": 24, "magnetic_order": "none"}, "notes_on_the_results": {"notes": ["VASP then ran HSE06 on five of the defect's structures and on the perfect cell, with the atoms held. Those are the states that were stable in r²SCAN or might become so, and the hybrid hasn't tested any other charge. The valence-band top is the perfect cell's highest level, moved by r²SCAN's step from its k-point to the true top, and the gap of 2.6 eV is HSE06's by our DFT code. These values leave out spin–orbit coupling, which narrows the ground state's gap by 0.25 eV.", "As the Fermi level rises through the gap, the defect's charge goes from +2 to +1, then 0, then −2. (+2/+1) lies 0.05 eV above the valence-band top and 2.52 eV below the conduction-band bottom. (+1/0) lies 0.32 eV above the valence-band top and 2.25 eV below the conduction-band bottom. (0/−2) lies 1.37 eV above the valence-band top and 1.20 eV below the conduction-band bottom. It takes more than one electron at once, but there the charge −1 lies 0.02 eV higher, so near that a negative U isn't shown.", "Counting from the valence-band top, the study from r²SCAN+rVV10's energies, in the same gap, has (+2/+1) at 0.06 eV; (+1/0) at 0.42 eV; (0/−1) at 1.32 eV; (−1/−2) at 1.41 eV.", "At a charge of +2, it has 4 Te at 2.90 to 3.01 Å, where Zn had 4 Te at 2.60 to 2.63 Å. At a charge of +1, with one unpaired electron and 82% of the atoms' spin on two Te, it has 4 Te at 2.86 to 3.23 Å, where Zn had 4 Te at 2.60 to 2.63 Å, and lies 0.6 Å off the site. At a charge of 0, it has 3 Te at 2.83 to 2.92 Å and 1 Be at 3.36 Å, where Zn had 4 Te at 2.60 to 2.63 Å (of which 1 Te is now 3.49 Å away), and lies 1.0 Å off the site. At a charge of −2, it has 1 Be at 2.47 Å and 2 Te at 2.74 to 2.96 Å, where Zn had 4 Te at 2.60 to 2.63 Å (of which 2 Te are now 3.60 to 3.69 Å away), and lies 1.6 Å off the site, and one Te atom has moved 1.0 Å away from the defect's site.", "That near the valence-band top, and at so high a charge, (+2/+1) may not lie in the gap at all, given the error of the correction for the cell's size.", "HSE06 often makes so wide a gap too narrow, by a few tenths of an eV or, in the widest, by over 2 eV, so levels may lie further from one edge or both than is given, and one just inside the true gap may be missed."], "on_the_method": {"known_error": "This sort of defect wasn't checked systematically, but donors' levels deeper than 0.1 eV were 0.3 eV from measured ones on average, and anion vacancies' 0.5 eV."}}, "run_times": {"this_property": ["Our DFT code, r²SCAN single point, 2 runs (8 atoms): 4 s (54 k-points) and 10 s (180 k-points) on 4 vCPUs (AMD EPYC).", "Our DFT code, r²SCAN single point with band energies, 4 runs (8 atoms, 54 k-points): from 6 s (bands at 7 k-points) to 14 s (bands at 78 k-points) on 4 vCPUs (AMD EPYC), summing to 34 s.", "Our DFT code, HSE06 single point with band energies (8 atoms, 54 k-points, bands at 3 k-points): 48 s on 16 vCPUs (AMD EPYC).", "Our DFT code, r²SCAN single point with band energies (8 atoms, 108 k-points, bands at 4 k-points): 16 s on 4 vCPUs (AMD EPYC).", "Our DFT code, r²SCAN DFPT Γ-point phonons, permittivity and Born charges with their ground state (8 atoms, 72 k-points, further k-points of its own for the field's response): 38 s on 16 vCPUs (AMD EPYC).", "pydefect, finite-size charge corrections, 30 runs: 2 to 3 s each on 4 vCPUs, summing to 62 s.", "Its runs, timed or not, include those on the perfect crystal, and the semilocal search for the defect's structures."]}}